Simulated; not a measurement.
{"formula": "Rb2TeBr6", "space_group": "Fm-3m", "property": "the band gap in the modified Becke–Johnson potential, a semilocal stand-in for a hybrid", "method": {"name": "the mBJ potential, starting from the crystal as relaxed in r²SCAN+rVV10", "program": "VASP 6.6.1", "run_in": "mBJ", "in_general": "Tran and Blaha's potential (2009) is made for gaps. It is self-consistent on the ground state's structure and magnetic order, without spin–orbit coupling. In our tests against measured gaps, it erred by 0.2 eV without bias for 29 common s–p semiconductors, where r²SCAN was 0.55 too low. mBJ averaged 0.7 too low for wide-gap insulators, 0.4 for empty d shells and 1.3 for copper(I). Open d shells can be far off. VASP gives the potential and its levels, and our own scripts find the band edges.", "caveats": ["The authors of mBJ fitted its two parameters to the measured band gaps of 23 solids, and this crystal may have been among them."]}, "structure": {"cell": {"a": 10.701}, "sites": [["Rb", "8c", 0.25, 0.25, 0.25], ["Te", "4a", 0, 0, 0], ["Br", "24e", 0.2528, 0, 0]], "relaxed_in": "r²SCAN+rVV10", "starting_structure": "a calculated one from the Materials Project"}, "values": {"band_gap_in_mBJ_in_eV": 2.33, "excess_of_the_least_direct_gap_over_the_band_gap_in_mBJ_in_eV": 0.26}, "notes_on_the_results": {"notes": ["Band gap in mBJ, by VASP, on the structure that r²SCAN+rVV10 gave: 2.33 eV, indirect, from W to L. The least direct gap is 2.59 eV, at L.", "The potential's strength c, which follows from the cell's mean of |∇ρ|/ρ, is 1.33. Becke and Johnson's own potential has c = 1.", "Band gap in r²SCAN+rVV10 itself, by our DFT code in the ground state: 2.01 eV, indirect, from W to L."]}, "run_times": {"this_calculation": ["VASP, mBJ ground state and band-edge search (9 atoms, 3×3×3 k-mesh): 8.4 min on 16 vCPUs (AMD EPYC)."]}}